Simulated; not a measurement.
{"formula": "AgNiS2", "space_group": "R-3m", "property": "plasma frequency and Fermi velocity", "method": {"name": "r²SCAN", "program": "The DFT code and BoltzTraP2 26.3.1", "known_error": "In our tests on 28 metals, its plasma frequencies missed the measured ones by 13% in the median and were mostly too high, most of all in the magnets Fe and FeSn, at 1.7 and 2.6 times the measured."}, "notes": ["BoltzTraP2 interpolated the bands from 2940 irreducible k-points. The sums over the Fermi surface are at 300 K, without spin–orbit coupling. The plasma frequency is Drude's, unscreened. All electrons are taken to have one mean free path λ, which isn't calculated. Correlations that make electrons heavier are left out.", "These are the figures of the magnetic order that is given, and can change much with that order.", "The remaining notes are on the crystal's structure and ground state.", "Without a U, r²SCAN can turn an insulating sulfide or selenide with moments into a metal, as r²SCAN did GaV₄S₈ in our tests, though most such metals had no gap in HSE06 either.", "r²SCAN can give a metal moments that are too large, or that the real one lacks, and can choose the wrong order."], "caution": "The crystal's structure or ground state is in some doubt; see the notes after the results.", "values": {"plasma_frequency_eV": 2.47, "rms_fermi_velocity_1e5_m_per_s": 2.71, "resistivity_times_mean_free_path_1e-16_ohm_m2": 27.5, "lowest_plasma_frequency_eV": 0.54, "highest_plasma_frequency_eV": 3.0, "resistivity_times_mean_free_path_along_best_axis_1e-16_ohm_m2": 18.9, "resistivity_times_mean_free_path_along_worst_axis_1e-16_ohm_m2": 323}, "structure": {"cell": {"a": 3.388, "c": 21.485}, "sites": [["Ag", "3a", 0, 0, 0], ["Ni", "3b", 0, 0, 0.5], ["S", "6c", 0, 0, 0.1104]], "relaxed_in": "r²SCAN", "starting_structure": "a calculated one from the Alexandria database"}, "ground_state": {"method": "r²SCAN", "program": "dft", "energy_above_hull_meV_per_atom": 43, "magnetic_order": "antiferromagnetic"}, "notes_on_the_results": {"notes": ["The plasma frequency is 3.00 eV in the ab plane and 0.54 along c, with a root mean square of 2.47. On their own k-mesh, these sums have 0.56 states per eV and atom at the Fermi level.", "The resistivity times λ is 18.9 × 10⁻¹⁶ Ω m² in the ab plane and 323 along c, with a harmonic mean of 27.5.", "The remaining notes are on the crystal's structure and ground state.", "The Ni ions lie on a symmetry axis and, by a rough count from the net moment, may have their d level partly filled, and no run started from a Jahn–Teller distortion that alternates from ion to ion. So r²SCAN could have missed a gap that needs such a distortion, or an order of the orbitals or charges."]}, "run_times": {"this_property": ["r²SCAN single point with band energies, 14 runs (8 atoms, 1,600 k-points, spin-polarised): from 9 s (bands at 72 k-points) to 44 s (bands at 320 k-points) on 16 vCPUs, summing to 7.0 min.", "BoltzTraP2, band interpolation and Boltzmann transport, 5 runs (8 atoms, 8 bands): from 3 s (72 irreducible k-points) to 37 s (2,940 irreducible k-points) on 4 vCPUs (AMD EPYC), summing to 54 s.", "Together these used 1.9 vCPU-hours."]}}